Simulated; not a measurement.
{"series": "HBr* → Br* + H* on Al₃Ti(110)", "what_changes": "the layer that covers the face", "about": "These values are gathered from the members' own records, and the series may have further members that aren't given here. A pair of members is compared in the methods that have both. The methods disagree on it if two put it in opposite orders, each by more than any stated margin, and it's otherwise too close to tell if one is within that margin. Signs are counted likewise. A percentage is null where the mean size is within the margin. Agreement between methods doesn't show that they're right.", "quantities": [{"quantity": "the top above the free molecule, in eV", "methods_and_checks": ["Plane-wave PAW DFT. rev-vdW-DF2 made the structures and vibrations, from starts that learned potentials proposed, and r²SCAN+rVV10, optB88-vdW and RPBE are single points on those structures. optB88-vdW is close kin to rev-vdW-DF2, so their agreement shows little. RPBE has no dispersion, so it binds large fragments too weakly, to the slab and to each other. A star marks what is adsorbed. Energies are electronic, with no zero-point energy unless they say so. PET-MAD ran with D3 dispersion. A covered cell keeps its whole layer, and no barrier to getting through that is counted. Against 15 barriers of small molecules on Ru, Rh, Ir and NiAl, derived from measurements (three are those of functionals that match molecular beams, one of them RPBE), the mean absolute error was 0.41 eV (46% of the mean size) in rev-vdW-DF2, 0.50 (55%) in r²SCAN+rVV10, 0.35 (39%) in optB88-vdW and 0.16 (18%) in RPBE. On average rev-vdW-DF2 put the 7 from the gas 0.56 eV (77%) too low, the 5 splittings on the surface 0.29 eV (31%) too low and the 3 recombinations 0.28 eV (22%) too high. In rev-vdW-DF2, 29 differences between them of over 0.2 eV (0.87 on average) were 58% off, and 86% had the right sign. So rev-vdW-DF2 missed our pass mark (0.2 eV and 25%, with differences under 50% off and 85% right in sign). RPBE met it. Trends between faces are barely tested. No measured case had a halogen, a precursor or a large ligand, or was on Mo or a silicide. That check is of clean faces. Among spectators only two values were checked, water's binding among O on Ru and CO's barrier to burning among O on Rh (with 0.44 of a layer, against the measured 0.5), and the mean absolute error was 0.18 eV (20% of the mean size) in rev-vdW-DF2, 0.33 (37%) in r²SCAN+rVV10, 0.18 (21%) in optB88-vdW and 0.27 (30%) in RPBE. These are too few for a pass."], "members": [{"member": "none", "rev-vdW-DF2": -0.23, "r²SCAN+rVV10": -0.19, "optB88-vdW": -0.24, "RPBE": 0.15}, {"member": "Br*, 12 in the cell, or 8.6 a nm²", "note": "Its own record lists doubts. ", "r²SCAN+rVV10": 0.68, "optB88-vdW": 0.71, "RPBE": 1.56}]}]}